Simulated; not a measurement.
{"property": "formation energy and charge levels of a defect in a 2D semiconductor or insulator", "host": "monolayer SnS₂ (1T)", "formula": "SnS2", "defect": "an adatom of Pt", "symbol": "Pt_ad", "series": ["Adatoms on monolayer SnS₂, with what is put in changing", "Monolayers with Pt as an adatom, with the host changing"], "method": "Plane-wave PAW DFT in our DFT code, on a free-standing monolayer that repeats only in its plane, with no symmetry and no vibrations. r²SCAN+rVV10 made 88 rough relaxations in a cell of 36 sites at one k-point, from different sites, remade bonds, random moves and net spins, and from the lowest neutral shapes among 120 relaxations in the learned potential PET-MAD and in another. r²SCAN+rVV10 relaxed the lowest few at each charge in the main cell of 108 sites at Γ, and HSE06, which has no dispersion here, relaxed the lowest few of those, and each charge's shape at the next. r²SCAN+rVV10 also tried HSE06's lowest. rev-vdW-DF2 relaxed only r²SCAN+rVV10's lowest, or failing that HSE06's. Each of these three functionals has its own lattice, which is held. Forces were brought under 0.025 eV/Å. The charges from −2 to +2 were tried. The screened hybrid is a single point on HSE06's structure. It is r²SCAN with a share of exact exchange that follows the sheet's calculated screening, from 13% at short range to 100% at long range. Spin–orbit coupling is only in the values that name it, which are single points with any moment along the normal. Each listed charge's lowest state in the main cell was tested by our DFT code's search for lower electronic states. A charged cell is corrected to a lone defect by our own form of the dielectric-slab correction (after Komsa and others, Phys. Rev. X 4, 031044), with r²SCAN+rVV10's static polarisabilities and the far atoms' potentials.", "lab_check_and_known_error": "This kind missed its lab check for levels, sites and ionisation energies, and passed it for the type of doping. The levels were measured by tunnelling in Mo and W dichalcogenides on substrates, while these sheets are free, and are themselves uncertain by 0.1 to 0.35 eV. With spin–orbit shifts added, HSE06's one-electron levels missed 21 measured depths by 0.30 eV on average (14% of the gap, against a mark of 10%), mostly by being shallower, and ordered 87% of clearly different pairs rightly. Its charge transition levels missed 12 by 0.29 eV (15%), the screened hybrid's by 0.27 (14%), and both ordered only 55% rightly. HSE06 had the measured type of doping in 24 of 26 cases, and the site, shape or spin in 10 of 14, some of them measured on thicker crystals, and two hosts' ionisation energies missed by 3% on average. Before doubtful measurements were set aside those were 25 of 29, 10 of 15 and, for three hosts, 6%. No formation energy was checked against a measurement. In r²SCAN+rVV10, and mostly in Mo and W dichalcogenides, a cell about twice as large moved formation energies and levels by 0.02 eV on average (under 1% of the mean energy or gap), though a shallow carrier's can move by 0.2. In that functional VASP repeated 49 formation energies to 0.02 eV on average (0.7% of their mean size), and 99 levels to under 0.01 eV (0.3% of the gap). In 59 cases from across this kind, a search with three times the starts found an HSE06 state that was over 0.1 eV lower (4% of a typical gap) at 10 of 195 charges, by up to 0.85 eV, though at none in a Mo or W dichalcogenide.", "definitions": "A defect counts as named while its guests stay near their sites and no other atom leaves its own by most of a bond. Other defects of the same atoms, such as swaps, weren't searched in full. Charge transition levels are thermodynamic, between the lowest shapes and spins found at each charge, and include the weakly screened energy of charging a sheet in vacuum. Of the band gaps, only the screened hybrid's and G₀W₀'s have that energy too, so a level just beyond another method's edge (a negative depth) can be inside a free sheet's gap. The screened hybrid's depths can be a few tenths of an eV too large, as its gap is mostly wider than G₀W₀'s and lacks spin–orbit coupling. A substrate or a dielectric would narrow the gap, and make donors and acceptors shallower. A carrier spreads over the cell if its mean weight on the outer half of the atoms is over 60% of that on all. A charge that is only such a carrier isn't counted, and a method that doesn't hold a charge has no value for its levels. A defect that is positive at mid-gap acts as a donor, and one that is negative as an acceptor, while a neutral one may still be a deep trap. There two charges are given where a level lies within 0.1 eV, and a neutral defect's spread carrier counts as given up. The screening length is 2π times the in-plane polarisability. One-electron levels are Kohn–Sham eigenvalues above that method's valence band, aligned by the far atoms with no charge correction. They're among the ten bands on either side of the last filled one, less those that spread over the cell. Without spin or spin–orbit coupling each holds two electrons. HSE06's solid reservoirs have r²SCAN+rVV10's cells, which are scaled to its own minimum unless they hold layers, chains or molecules. In a limit that is rich in one of the host's elements, the monolayer sets the other's, and no further compound is considered. A method in which the monolayer is unstable against its elements has no such limits. Heights count from the bent sheet, and nearest atoms are in Å from the defect's middle, with z along the normal. Moments are Hirshfeld's. A small v is a vacancy.", "notes": ["HSE06 suits metals poorly, so its formation energies that rest on metallic Pt are less sure, though the levels don't rest on that. In HSE06, r²SCAN+rVV10 and rev-vdW-DF2 that metal has a cohesion of about 4.9, 6.1 and 5.9 eV an atom.", "At the charge -1, r²SCAN+rVV10 didn't hold a further electron at the defect.", "At the charge -2, r²SCAN+rVV10 didn't hold a further electron at the defect.", "In HSE06 and the screened hybrid the charge +2 isn't listed as stable, since it's the lowest only at Fermi levels where the perfect sheet itself traps carriers, or within 0.05 eV of those."], "host_values": {"lattice_constants_Å": {"HSE06": [3.66], "r²SCAN+rVV10": [3.655], "rev-vdW-DF2": [3.683]}, "bonds_in_HSE06_Å": {"Sn–S": [2.56]}, "band_gap_eV": {"HSE06": 2.52, "screened hybrid": 3.58, "r²SCAN+rVV10": 1.95, "rev-vdW-DF2": 1.48, "r²SCAN+rVV10 with spin–orbit coupling": 1.96, "G₀W₀ from r²SCAN, on HSE06's structure": 3.38}, "valence_band_from_the_vacuum_eV": {"HSE06": -7.44, "screened hybrid": -8.03, "r²SCAN+rVV10": -7.11, "rev-vdW-DF2": -6.95, "r²SCAN+rVV10 with spin–orbit coupling": -7.11}, "static_screening_length_in_r²SCAN+rVV10_Å": 46.2, "carriers_trapped_by_the_perfect_sheet": {"about": "In the same cells and methods, the sheet with no defect was searched for a pair of holes or of electrons that traps itself, from joined atoms and broken bonds, and in HSE06 for a single carrier, from a few distortions. A positive depth means that they are lower trapped than in the band, and a negative one that the state is metastable. No barrier to trapping was calculated, and none of this was checked against a measurement.", "states": [{"carriers": "two holes", "structure_in_HSE06": "Of the host's atoms, these have drawn together: S–S from 3.66 to 2.11 Å. Of the host's atoms, these have drawn apart: S–Sn from 2.56 to 3.73 Å and S–Sn from 2.56 to 3.74 Å. The sheet bends by 0.2 Å across the cell.", "transition": "(+2/0)", "above_the_valence_band_eV": {"HSE06": 0.08, "screened hybrid": 0.51, "r²SCAN+rVV10": -0.37}}]}, "formation_energy_eV_per_formula_unit": {"HSE06": -1.36, "r²SCAN+rVV10": -1.38, "rev-vdW-DF2": -1.11}}, "formation_energy_when_neutral_eV": {"caution": "Some of these results are doubtful; see the notes after them.", "from fcc Pt": {"HSE06": 0.68, "r²SCAN+rVV10": 1.09, "rev-vdW-DF2": 0.8}, "notes_on_the_results": {"caution": ["At the charge 0 the adatom has sunk in and pushed the atom under it towards the other face, nearly as a split interstitial, so this isn't a plain adatom's value."]}}, "energy_released_as_the_free_neutral_atom_joins_the_sheet_eV": {"HSE06": 4.17, "r²SCAN+rVV10": 5.01, "rev-vdW-DF2": 5.1}, "charge_with_the_Fermi_level_at_mid_gap": {"HSE06": "0", "screened hybrid": "0", "r²SCAN+rVV10": "0", "rev-vdW-DF2": "0"}, "charges_stable_within_the_gap": {"HSE06": [1, 0], "screened hybrid": [1, 0]}, "charge_transition_levels": [{"transition": "(+2/+1)", "caution": "Some of these results are doubtful; see the notes after them.", "from_the_vacuum_eV": {"HSE06": -7.44, "screened hybrid": -7.55, "r²SCAN+rVV10": -7.39, "rev-vdW-DF2": -7.29, "r²SCAN+rVV10 with spin–orbit coupling": -7.37}, "above_the_valence_band_eV": {"HSE06": 0.0, "screened hybrid": 0.48, "r²SCAN+rVV10": -0.27, "rev-vdW-DF2": -0.35, "r²SCAN+rVV10 with spin–orbit coupling": -0.26}, "below_the_conduction_band_eV": {"HSE06": 2.52, "screened hybrid": 3.11, "r²SCAN+rVV10": 2.23, "rev-vdW-DF2": 1.83, "r²SCAN+rVV10 with spin–orbit coupling": 2.22}, "notes_on_the_results": {"caution": ["At the charges +2 and +1 the adatom has sunk in and pushed the atom under it towards the other face, nearly as a split interstitial, so this isn't a plain adatom's value. In HSE06 and the screened hybrid the perfect sheet's own level for trapped holes is deeper than this one or within 0.2 eV of it, so in this step the defect holds them little better, if at all."]}}, {"transition": "(+1/0)", "caution": "Some of these results are doubtful; see the notes after them.", "from_the_vacuum_eV": {"HSE06": -6.34, "screened hybrid": -6.39, "r²SCAN+rVV10": -6.35, "rev-vdW-DF2": -6.45, "r²SCAN+rVV10 with spin–orbit coupling": -6.34}, "above_the_valence_band_eV": {"HSE06": 1.1, "screened hybrid": 1.63, "r²SCAN+rVV10": 0.77, "rev-vdW-DF2": 0.49, "r²SCAN+rVV10 with spin–orbit coupling": 0.77}, "below_the_conduction_band_eV": {"HSE06": 1.42, "screened hybrid": 1.95, "r²SCAN+rVV10": 1.19, "rev-vdW-DF2": 0.99, "r²SCAN+rVV10 with spin–orbit coupling": 1.19}, "notes_on_the_results": {"caution": ["At the charges +1 and 0 the adatom has sunk in and pushed the atom under it towards the other face, nearly as a split interstitial, so this isn't a plain adatom's value."]}}], "agreement_of_the_methods": "HSE06, r²SCAN+rVV10 and rev-vdW-DF2 agree on the sign of the formation energy from the elements, and span 0.41 eV, or 38% of the largest. HSE06, screened hybrid, r²SCAN+rVV10 and rev-vdW-DF2 agree on its charge at mid-gap. From the vacuum, the 4 functionals' (+2/+1) levels span 0.26 eV, or 10% of HSE06's gap. From the vacuum, the 4 functionals' (+1/0) levels span 0.11 eV, or 4% of HSE06's gap.", "states": [{"charge": 2, "method": "HSE06", "net_spin_μB": 0, "structure": "One Pt lies 0.16 Å beyond the sheet's outer plane of atoms, in line with a site of Sn along the normal, with 3 S at 2.25 (×2) and 2.27 Å and 1 Sn at 2.57 Å. Of the host's atoms, these have drawn apart: S–Sn from 2.56 to 3.20 Å, S–Sn from 2.56 to 3.53 Å and S–Sn from 2.56 to 3.55 Å. The sheet bends by 0.2 Å across the cell.", "Bader_charges_e": ["Pt +0.12"], "one_electron_levels_in_the_gap_eV": {"HSE06": ["0.16: filled, 80% on S, 12% on Pt, 8% on Sn", "1.40: empty, 57% on S, 34% on Pt, 9% on Sn", "2.33: empty, 59% on S, 32% on Sn, 9% on Pt"], "r²SCAN+rVV10 with spin–orbit coupling": ["0.20 (×2): filled", "0.80 (×2): empty", "1.75 (×2): empty"]}, "charge_correction_eV": 2.46, "nearest_atoms": ["Pt 0.00 0.00 1.49", "S 1.68 -1.50 1.57", "S -0.46 2.21 1.56", "S -1.97 -1.12 1.46", "Sn -0.27 -0.15 -1.07", "S 1.73 1.01 -1.65", "Sn 3.47 -0.18 0.00", "Sn 1.56 3.11 0.01", "S 3.29 1.91 1.43"], "next_states_found": [{"higher_by_eV": {"HSE06": 0.19}, "net_spin_μB": 2, "structure": "One Pt lies 0.23 Å beyond the sheet's outer plane of atoms, in line with a site of Sn along the normal, with 3 S at 2.28 Å and 1 Sn at 2.56 Å. Of the host's atoms, these have drawn apart: S–Sn from 2.56 to 3.41 Å and S–Sn from 2.56 to 3.42 Å (×2)."}]}, {"charge": 1, "method": "HSE06", "net_spin_μB": 1, "structure": "One Pt lies 0.20 Å beyond the sheet's outer plane of atoms, in line with a site of Sn along the normal, with 3 S at 2.29 (×2) and 2.35 Å and 1 Sn at 2.52 Å. Of the host's atoms, these have drawn apart: S–Sn from 2.56 to 3.24 Å and S–Sn from 2.56 to 3.47 Å (×2).", "largest_moments_μB": ["Pt 0.47", "S 0.19", "S 0.07", "S 0.07"], "Bader_charges_e": ["Pt +0.03"], "one_electron_levels_in_the_gap_eV": {"HSE06": ["0.33: up, filled, 71% on S, 20% on Pt, 9% on Sn", "0.53: up, filled, 65% on S, 27% on Pt, 8% on Sn", "2.42: up, empty, 60% on S, 33% on Sn, 7% on Pt", "0.37: down, filled, 70% on S, 21% on Pt, 9% on Sn", "1.85: down, empty, 51% on S, 36% on Pt, 12% on Sn"], "r²SCAN+rVV10 with spin–orbit coupling": ["0.39 (×2): filled", "0.59: filled", "1.22: empty", "1.85: empty"]}, "charge_correction_eV": 0.64, "nearest_atoms": ["Pt 0.00 0.00 1.58", "S 1.80 -1.41 1.58", "S -0.32 2.27 1.58", "S -2.04 -1.18 1.51", "Sn -0.19 -0.11 -0.94", "S 1.79 1.03 -1.59", "Sn 1.61 3.12 0.07", "Sn 3.51 -0.16 0.07", "S 3.40 1.96 1.48"]}, {"charge": 0, "method": "HSE06", "net_spin_μB": 0, "structure": "One Pt lies 0.21 Å beyond the sheet's outer plane of atoms, in line with a site of Sn along the normal, with 3 S at 2.32 Å and 1 Sn at 2.48 Å. Of the host's atoms, these have drawn apart: S–Sn from 2.56 to 3.36 Å (×3).", "Bader_charges_e": ["Pt -0.12"], "one_electron_levels_in_the_gap_eV": {"HSE06": ["0.01: filled, 81% on S, 13% on Pt, 7% on Sn", "0.97 (×2): filled, 56% on S, 34% on Pt, 10% on Sn"], "r²SCAN+rVV10 with spin–orbit coupling": ["0.07 (×2): filled", "0.85 (×2): filled", "1.02 (×2): filled"]}, "nearest_atoms": ["Pt 0.00 0.00 1.60", "S 2.01 -1.16 1.56", "S -2.01 -1.16 1.55", "S 0.00 2.32 1.55", "Sn 0.00 0.00 -0.88", "S 1.98 1.14 -1.59", "S 0.00 -2.29 -1.59", "S -1.98 1.14 -1.60"]}], "lowest_neutral_shapes_of_the_search": [{"method": "r²SCAN+rVV10, roughly, in the small cell", "above_the_lowest_eV": 0.0, "net_spin_μB": 0, "structure": "One Pt lies 0.19 Å beyond the sheet's outer plane of atoms, in line with a site of Sn along the normal, with 3 S at 2.31 Å and 1 Sn at 2.48 Å. Of the host's atoms, these have drawn apart: S–Sn from 2.57 to 3.38 Å (×2) and S–Sn from 2.57 to 3.40 Å."}, {"method": "r²SCAN+rVV10, roughly, in the small cell", "above_the_lowest_eV": 1.48, "net_spin_μB": 0, "structure": "One Pt lies 1.25 Å beyond the sheet's outer plane of atoms, in line with a site of S on the sheet's far side along the normal, with 3 S at 2.32 (×2) and 2.34 Å."}, {"method": "r²SCAN+rVV10, roughly, in the small cell", "above_the_lowest_eV": 2.3, "net_spin_μB": 0, "structure": "One Pt lies 2.00 Å beyond the sheet's outer plane of atoms, in line with a site of S along the normal, with 1 S at 2.06 Å."}], "run_times": ["r²SCAN+rVV10 single point in our DFT code (36 atoms): 12 s on 4 vCPUs (AMD EPYC).", "r²SCAN+rVV10 rough relaxations of the search, up to eight in turn, in our DFT code, 18 runs (37 atoms): 28 to 723 s each on 4 vCPUs (AMD EPYC, AMD EPYC 9755, Intel Xeon).", "relaxations with a learned potential, and not DFT (37 atoms): 3 s on one shared H100.", "relaxations with the learned potential PET-MAD, and not DFT (37 atoms): 93 s on 16 vCPUs (AMD EPYC).", "r²SCAN+rVV10 single point in our DFT code, 5 runs (108 to 109 atoms): 35 to 67 s each on 16 vCPUs (AMD EPYC).", "r²SCAN+rVV10 relaxation in our DFT code, 8 runs (109 atoms): 92 to 414 s each on 16 vCPUs (AMD EPYC, Intel Xeon).", "HSE06 single point in our DFT code (108 atoms): 14 s on one H100.", "HSE06 relaxation in our DFT code, 7 runs (109 atoms): 11 to 28 s each on one H200.", "HSE06 search for a lower electronic state in our DFT code, 3 runs (109 atoms): 25 to 36 s each on one H200.", "r²SCAN+rVV10 search for a lower electronic state in our DFT code, 3 runs (109 atoms): 271 to 496 s each on 16 vCPUs (Intel Xeon).", "screened hybrid single point in our DFT code (108 atoms): 28 s on one H200.", "screened hybrid single point with a search for a lower electronic state in our DFT code, 3 runs (109 atoms): 52 to 115 s each on one H200.", "rev-vdW-DF2 single point in our DFT code (108 atoms): 23 s on 16 vCPUs (AMD EPYC).", "rev-vdW-DF2 relaxation with a search for a lower electronic state in our DFT code, 3 runs (109 atoms): 70 to 216 s each on 16 vCPUs (AMD EPYC, Intel Xeon).", "r²SCAN+rVV10 spin–orbit single point in our DFT code (108 atoms): 14 s on one H200.", "r²SCAN+rVV10 spin–orbit single point with a search for a lower electronic state in our DFT code, 3 runs (109 atoms): 18 to 36 s each on one H200."]}